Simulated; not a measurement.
{"formula": "AlVO3", "space_group": "Pnma", "property": "infrared spectrum", "method": {"name": "r²SCAN+U (U = 1 eV on V), from the harmonic vibrations at Γ and the Born charges, with those charges from Berry phases, and with the electronic permittivity in HSE06", "program": "dft", "known_error": "In our tests of r²SCAN on 200 measured infrared and Raman lines of 41 crystals, half of the frequencies were within 1.6% and nine in ten within 7%, soft ones worst, but no intensity was compared with a measurement; none of those tests was on a magnet."}, "notes": ["In our tests HSE06's electronic permittivity was 5% below the measured one in MnO, and 7 to 25% below PBEsol+U's in four oxides.", "By symmetry, the optical modes are 7Ag + 5B1g + 7B2g + 5B3g, seen in Raman spectra alone; 9B1u + 7B2u + 9B3u, seen in infrared spectra alone; and 8Au, seen in neither.", "Only a few kinds of bond are examined in naming a mode's motion, so it may also stretch others.", "The lines are at their harmonic, transverse frequencies. Stability away from Γ wasn't calculated. Intensities are areas, averaged over directions and for a mole of the formula as it's written. A relative one has the largest as 100, and is null where symmetry forbids the line. Brackets give the direction of the field that is absorbed. Only the main shares of the kinetic energy are given.", "The remaining notes are on the crystal's structure and ground state.", "In our tests on oxides, the gap in r²SCAN with a U missed measured ones by 0.5 eV on average, and was about as often too wide as too narrow.", "r²SCAN+U can choose the wrong magnetic order, or give one to a crystal that really has none."], "caution": "Some of these results are doubtful; see the notes after them.", "values": {"infrared_active_lines": 25, "strongest_line_cm-1": 504, "its_intensity_km_per_mol": 846, "total_intensity_km_per_mol": 4511, "highest_polar_longitudinal_frequency_cm-1": 834, "lines": [{"frequency_cm-1": 47, "symmetry": "B2u (∥ b)", "relative_intensity": 74, "raman_active": false, "kinetic_energy": "O 61%, V 35%"}, {"frequency_cm-1": 65, "symmetry": "B3g", "relative_intensity": null, "raman_active": true, "kinetic_energy": "V 69%, O 31%"}, {"frequency_cm-1": 132, "symmetry": "Au", "relative_intensity": null, "raman_active": false, "kinetic_energy": "V 63%, O 33%"}, {"frequency_cm-1": 188, "symmetry": "Au", "relative_intensity": null, "raman_active": false, "kinetic_energy": "O 57%, V 31%"}, {"frequency_cm-1": 195, "symmetry": "B3u (∥ a)", "relative_intensity": 6, "raman_active": false, "kinetic_energy": "V 59%, O 25%, Al 16%"}, {"frequency_cm-1": 210, "symmetry": "B1u (∥ c)", "relative_intensity": 0, "raman_active": false, "kinetic_energy": "V 62%, Al 20%, O 18%"}, {"frequency_cm-1": 235, "symmetry": "B2g", "relative_intensity": null, "raman_active": true, "kinetic_energy": "V 86%"}, {"frequency_cm-1": 238, "symmetry": "Ag", "relative_intensity": null, "raman_active": true, "kinetic_energy": "V 89%"}, {"frequency_cm-1": 243, "symmetry": "B1g", "relative_intensity": null, "raman_active": true, "kinetic_energy": "V 51%, O 49%"}, {"frequency_cm-1": 268, "symmetry": "Ag", "relative_intensity": null, "raman_active": true, "kinetic_energy": "V 69%, O 31%"}, {"frequency_cm-1": 278, "symmetry": "B2u (∥ b)", "relative_intensity": 8, "raman_active": false, "kinetic_energy": "Al 64%, O 25%"}, {"frequency_cm-1": 294, "symmetry": "B3u (∥ a)", "relative_intensity": 30, "raman_active": false, "kinetic_energy": "O 45%, Al 28%, V 27%"}, {"frequency_cm-1": 297, "symmetry": "B1u (∥ c)", "relative_intensity": 21, "raman_active": false, "kinetic_energy": "O 57%, V 26%, Al 17%"}, {"frequency_cm-1": 298, "symmetry": "B2g", "relative_intensity": null, "raman_active": true, "kinetic_energy": "V 76%, O 24%"}, {"frequency_cm-1": 314, "symmetry": "Au", "relative_intensity": null, "raman_active": false, "kinetic_energy": "Al 67%, O 32%"}, {"frequency_cm-1": 353, "symmetry": "Au", "relative_intensity": null, "raman_active": false, "kinetic_energy": "Al 69%, O 30%"}, {"frequency_cm-1": 358, "symmetry": "B1g", "relative_intensity": null, "raman_active": true, "kinetic_energy": "O 63%, V 37%"}, {"frequency_cm-1": 377, "symmetry": "B3u (∥ a)", "relative_intensity": 13, "raman_active": false, "kinetic_energy": "Al 67%, V 19%"}, {"frequency_cm-1": 383, "symmetry": "B1u (∥ c)", "relative_intensity": 23, "raman_active": false, "kinetic_energy": "Al 60%, O 28%"}, {"frequency_cm-1": 402, "symmetry": "B2g", "relative_intensity": null, "raman_active": true, "kinetic_energy": "O 77%, V 23%"}, {"frequency_cm-1": 406, "symmetry": "Ag", "relative_intensity": null, "raman_active": true, "kinetic_energy": "O 70%, V 30%"}, {"frequency_cm-1": 411, "symmetry": "B3g", "relative_intensity": null, "raman_active": true, "kinetic_energy": "O 70%, V 30%"}, {"frequency_cm-1": 426, "symmetry": "B2u (∥ b)", "relative_intensity": 3, "raman_active": false, "kinetic_energy": "Al 62%, O 26%"}, {"frequency_cm-1": 429, "symmetry": "B2u (∥ b)", "relative_intensity": 2, "raman_active": false, "kinetic_energy": "Al 87%", "motion": "stretches Al–O"}, {"frequency_cm-1": 442, "symmetry": "Ag", "relative_intensity": null, "raman_active": true, "kinetic_energy": "O 99%", "motion": "stretches Al–O"}, {"frequency_cm-1": 447, "symmetry": "B1g", "relative_intensity": null, "raman_active": true, "kinetic_energy": "O 99%", "motion": "stretches Al–O"}, {"frequency_cm-1": 450, "symmetry": "Au", "relative_intensity": null, "raman_active": false, "kinetic_energy": "Al 91%", "motion": "stretches Al–O"}, {"frequency_cm-1": 451, "symmetry": "B3u (∥ a)", "relative_intensity": 9, "raman_active": false, "kinetic_energy": "O 70%, V 17%"}, {"frequency_cm-1": 454, "symmetry": "B1u (∥ c)", "relative_intensity": 18, "raman_active": false, "kinetic_energy": "Al 53%, O 31%, V 16%", "motion": "stretches Al–O"}, {"frequency_cm-1": 458, "symmetry": "B2g", "relative_intensity": null, "raman_active": true, "kinetic_energy": "O 90%"}, {"frequency_cm-1": 470, "symmetry": "Au", "relative_intensity": null, "raman_active": false, "kinetic_energy": "O 72%, Al 28%", "motion": "stretches Al–O"}, {"frequency_cm-1": 480, "symmetry": "B1u (∥ c)", "relative_intensity": 0, "raman_active": false, "kinetic_energy": "O 65%, V 25%"}, {"frequency_cm-1": 484, "symmetry": "Ag", "relative_intensity": null, "raman_active": true, "kinetic_energy": "O 98%"}, {"frequency_cm-1": 486, "symmetry": "B1g", "relative_intensity": null, "raman_active": true, "kinetic_energy": "O 94%", "motion": "stretches Al–O"}, {"frequency_cm-1": 499, "symmetry": "B2u (∥ b)", "relative_intensity": 81, "raman_active": false, "kinetic_energy": "O 64%, Al 35%", "motion": "stretches Al–O"}, {"frequency_cm-1": 504, "symmetry": "B3u (∥ a)", "relative_intensity": 100, "raman_active": false, "kinetic_energy": "Al 50%, O 44%", "motion": "stretches Al–O"}, {"frequency_cm-1": 515, "symmetry": "B1u (∥ c)", "relative_intensity": 76, "raman_active": false, "kinetic_energy": "O 67%, Al 26%", "motion": "stretches Al–O"}, {"frequency_cm-1": 519, "symmetry": "B3g", "relative_intensity": null, "raman_active": true, "kinetic_energy": "O 100%", "motion": "stretches Al–O"}, {"frequency_cm-1": 521, "symmetry": "B3u (∥ a)", "relative_intensity": 10, "raman_active": false, "kinetic_energy": "Al 48%, O 33%, V 19%"}, {"frequency_cm-1": 543, "symmetry": "B3u (∥ a)", "relative_intensity": 8, "raman_active": false, "kinetic_energy": "O 80%", "motion": "stretches Al–O"}, {"frequency_cm-1": 555, "symmetry": "Ag", "relative_intensity": null, "raman_active": true, "kinetic_energy": "O 94%"}, {"frequency_cm-1": 577, "symmetry": "B1u (∥ c)", "relative_intensity": 17, "raman_active": false, "kinetic_energy": "Al 82%", "motion": "stretches Al–O"}, {"frequency_cm-1": 581, "symmetry": "B2u (∥ b)", "relative_intensity": 8, "raman_active": false, "kinetic_energy": "O 91%", "motion": "stretches Al–O"}, {"frequency_cm-1": 584, "symmetry": "B3g", "relative_intensity": null, "raman_active": true, "kinetic_energy": "O 100%"}, {"frequency_cm-1": 600, "symmetry": "Ag", "relative_intensity": null, "raman_active": true, "kinetic_energy": "O 97%"}, {"frequency_cm-1": 608, "symmetry": "Au", "relative_intensity": null, "raman_active": false, "kinetic_energy": "O 90%", "motion": "stretches Al–O"}, {"frequency_cm-1": 611, "symmetry": "B1u (∥ c)", "relative_intensity": 4, "raman_active": false, "kinetic_energy": "O 95%"}, {"frequency_cm-1": 612, "symmetry": "B2g", "relative_intensity": null, "raman_active": true, "kinetic_energy": "O 97%"}, {"frequency_cm-1": 631, "symmetry": "B2g", "relative_intensity": null, "raman_active": true, "kinetic_energy": "O 99%"}, {"frequency_cm-1": 642, "symmetry": "B3u (∥ a)", "relative_intensity": 0, "raman_active": false, "kinetic_energy": "O 91%", "motion": "stretches Al–O"}, {"frequency_cm-1": 656, "symmetry": "B2g", "relative_intensity": null, "raman_active": true, "kinetic_energy": "O 99%", "motion": "stretches Al–O"}, {"frequency_cm-1": 686, "symmetry": "B1u (∥ c)", "relative_intensity": 0, "raman_active": false, "kinetic_energy": "O 89%"}, {"frequency_cm-1": 707, "symmetry": "B3u (∥ a)", "relative_intensity": 2, "raman_active": false, "kinetic_energy": "O 59%, Al 35%"}, {"frequency_cm-1": 747, "symmetry": "B3g", "relative_intensity": null, "raman_active": true, "kinetic_energy": "O 100%", "motion": "stretches Al–O"}, {"frequency_cm-1": 754, "symmetry": "Au", "relative_intensity": null, "raman_active": false, "kinetic_energy": "O 80%, Al 20%", "motion": "stretches Al–O"}, {"frequency_cm-1": 755, "symmetry": "B1g", "relative_intensity": null, "raman_active": true, "kinetic_energy": "O 95%", "motion": "stretches Al–O"}, {"frequency_cm-1": 761, "symmetry": "B2u (∥ b)", "relative_intensity": 21, "raman_active": false, "kinetic_energy": "O 82%, Al 18%", "motion": "stretches Al–O"}]}, "structure": {"cell": {"a": 5.159, "b": 6.901, "c": 4.992}, "sites": [["Al", "4a", 0, 0, 0], ["V", "4c", 0.0578, 0.25, 0.4908], ["O", "4c", 0.4349, 0.25, 0.3864], ["O", "8d", 0.1733, 0.5548, 0.3329]], "relaxed_in": "r²SCAN+U (U = 1 eV on V)", "starting_structure": "a calculated one from the Open Quantum Materials Database"}, "ground_state": {"method": "r²SCAN+U", "program": "dft", "energy_above_hull_meV_per_atom": 88, "magnetic_order": "ferromagnetic"}, "notes_on_the_results": {"notes": ["The second strongest line, at 499 cm⁻¹, is 81% as strong as the strongest, so a small error could make them change places.", "The Born charges, as means over directions and each element's atoms, are 3.07 for Al, 3.56 for V and −2.21 for O. A line's dipole needn't follow from the mean Born charges, since their principal values run from −2.62 to −1.80 for O.", "The polar mode at 47 cm⁻¹ is so soft that a small error in the forces would move it far.", "The remaining notes are on the crystal's structure and ground state.", "Another structure of this formula, one from the Materials Project in space group R-3, lies 65 meV per atom below the crystal.", "The gap depends on the magnetic order: on the k-points of the final runs in r²SCAN+U, an order with opposed spins at +5.8 meV per V has a gap about 0.3 eV wider than the given order's."]}, "run_times": {"this_property": ["r²SCAN+U finite-difference Γ-point phonons with their ground state (20 atoms, 96 k-points, spin-polarised): 7.1 min on 16 vCPUs (Intel Xeon).", "r²SCAN+U single point with Berry-phase polarisation, 18 runs (20 atoms, 180 k-points, spin-polarised): 14 to 72 s each on 16 vCPUs (Intel Xeon), summing to 13 min.", "HSE06 single point (20 atoms, 24 k-points, spin-polarised): 90 s on 16 vCPUs (Intel Xeon).", "HSE06 DFPT permittivity and Born charges with their ground state (20 atoms, 24 k-points, further k-points of its own for the field's response, spin-polarised): 5.5 min on 16 vCPUs (Intel Xeon).", "Together these used 7.1 vCPU-hours."]}}